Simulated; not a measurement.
{"formula": "SrCr2P2", "space_group": "I4/mmm", "property": "magnetic moments under pressure", "method": {"name": "r²SCAN, from cells of slightly less and more volume with the shape and atoms relaxed, at 0 K", "program": "dft", "known_error": "In our tests of r²SCAN on three strongly magnetic metals, the net moment's fall with pressure was within 12% of the measured one in two of them, but three times too small in YFe₂, and in 29 crystals whose d ln m/d ln V was 1 or more, another meta-GGA found no magnetic order in half, and typically differed by a factor of two in the rest."}, "notes": ["r²SCAN can give V, Cr or Mn moments that are too large, or that the real metal lacks, and may then make it far too soft. In one test, on ten metals in which a third or more of the atoms were of those elements and had at least 1 μB, three bulk moduli were 24 to 43% below the measured ones, and the rest within 18%.", "The remaining notes are on the crystal's structure and ground state.", "r²SCAN can give a metal moments that are too large, or that the real one lacks, and can choose the wrong order.", "r²SCAN's large moments on Cr made several metals' volumes over 5% too large in our tests."], "values": {"log_moment_slope_with_log_volume": 0.68, "hydrostatic_bulk_modulus_GPa": 64.1}, "structure": {"cell": {"a": 3.957, "c": 12.054}, "sites": [["Sr", "2a", 0, 0, 0], ["Cr", "4d", 0, 0.5, 0.25], ["P", "4e", 0, 0, 0.3611]], "relaxed_in": "r²SCAN", "starting_structure": "a calculated one, made by putting other elements into a structure from the Materials Project or the Crystallography Open Database and relaxing it with the learned potential PET-OMat"}, "ground_state": {"method": "r²SCAN", "program": "dft", "energy_above_hull_meV_per_atom": 0, "magnetic_order": "antiferromagnetic"}, "notes_on_the_results": {"notes": ["With 2% less and more volume (steps of 0.02 in ln V), and the shape and atoms relaxed, in the same magnetic order, the pressure changes by +1.34 and −1.22 GPa, which is a bulk modulus of 64.1 GPa. Each 1% of volume changes a by 0.29% and c by 0.41%.", "The integral of the spin density's size, which is 1.36 μB per atom, changes by −1.39% when squeezed and by +1.32% when stretched, so d ln m/d ln V is 0.68."]}, "run_times": {"this_property": ["r²SCAN relaxation in a fixed cell, 7 runs (10 atoms, 486 k-points, spin-polarised): from 12 s (1 step) to 25 s (3 steps) on 16 vCPUs (Intel Xeon), summing to 1.8 min."]}}